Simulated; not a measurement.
{"property": "binding energies and charge levels of a defect pair", "host": "diamond", "formula": "C", "space_group": "Fd-3m", "defect": "O on a site of C next to O on a site of C", "symbol": "O_C–O_C", "method": "The defects' values and the gaps are calculated by DFT, and not measured. The main ones are the hybrid HSE06's, with r²SCAN's beside them where those were obtained. The program is the DFT code, a plane-wave PAW code, at 420 eV, with one mean-value k-point in each supercell. In every functional the cell is held at r²SCAN's lattice, and the host's sites and the distances between them are r²SCAN's. At each charge r²SCAN relaxed many starts in the small cell (sites, bonds made or broken, spins and random moves), and the best of those in the main cell. HSE06 then relaxed the best few at the charges that might be stable, with further starts where a carrier might settle on one atom. In the main cell the lowest states' energies add r²SCAN's change from that k-point to a 2×2×2 mesh. Charged cells have Kumagai and Oba's correction (Phys. Rev. B 89, 195205), by our own code, with the static permittivity. Band edges are the perfect crystal's in the same functional, a hybrid's from a coarse mesh plus r²SCAN's change to a fine one, and they aren't shifted to the measured gap. As a check of the size, r²SCAN's lowest structures were relaxed again in the large cell. There is no spin–orbit coupling, dispersion term or vibrational energy. Each run's spin is collinear and fixed. Open shells with no net spin were tried only on dangling bonds in a covalent crystal, or where some moments had turned over by themselves. Holes on separate anions were mostly tried only with parallel spins, so their net spin is undecided.", "known_error": "Against 60 measured levels of pairs, most of them in Si and none a deep one in an oxide, this method's HSE06 missed by 0.09 eV on average and by at most 0.42, so close levels or spins may be in the wrong order, and 14 of the 60 came out metastable or at or beyond a band's edge. Against 18 measured binding energies HSE06 missed by 0.21 eV on average and by at most 0.74, nearly always binding too strongly. Other functionals' values weren't checked against measurements. Levels in wide-gap oxides and nitrides are probably less sure, since they move with the share of exact exchange. The large cell moved about 95% of r²SCAN's levels and bindings by 0.09 eV or less, though it tends to move a layered host's further. Searching 61 defects again, with three times the random moves, found a lower state in HSE06 for 5 of them, by 0.2 to 0.5 eV, and at 7 of 183 stable charges.", "definitions": "The two parts are nearest neighbours of their kinds of site, and an interstitial lies beside its partner or on an atom beside it. A binding energy is the separate parts' energy less the pair's, so it's positive where they attract. At a fixed charge the parts share it in the cheapest way that their counted states allow, which may leave a hole (h⁺) or an electron (e⁻) to the crystal. At a given Fermi level each has its own stable charge, and electrons come and go at that level. A neutral defect is the lowest of its neutral state and its charged ones with their carriers given to the crystal, at the band's edge or self-trapped. Each charge has the lowest sites, shape and spin that were found for it, so a level may join states on unlike sites. Levels are thermodynamic. Stable charges, structures and unlabelled values are HSE06's. A level at or just beyond an edge is of a localised state, and may lie inside the real gap, above all where HSE06's is too narrow. Another functional's values are for the same charges, from its own valence band, and may lie outside its own gap. They're left out where no such state was obtained in it, or its lowest isn't counted. A state isn't counted if a carrier has over 30% of its weight spread on the far half of the atoms, so shallow, hydrogen-like levels are missing, and such a donor or acceptor shows as charged across the gap. Nor is one in which the host breaks down at an extreme charge, by joining its anions with more holes than the parts bring or by further atoms leaving their sites, though most that have a milder charge's shape do count, as do most pairs with v_O at +2. Such states weren't searched in full. A state's energy is its cell's less the perfect cell's, with its electrons exchanged at the valence band's top and no reservoir for its atoms. Its nearest atoms are in Å from its middle. An atom's moment is the spin in its share of the cell, which can be a neighbour's dangling bond's. A small v is a vacancy.", "notes_with_values_in_HSE06_unless_they_name_another_method": ["Some of these results are doubtful; see the notes after them."], "band_gap_eV": {"HSE06": 5.3, "r2SCAN": 4.36}, "binding_energies": {"at_fixed_charge": [{"reaction": "O_C(+1) + O_C(+1) → O_C–O_C(+2)", "binding_eV": {"HSE06": 4.49, "r2SCAN": 4.19, "r2SCAN_in_the_large_cell": 4.17}}, {"reaction": "O_C(0) + O_C(+1) → O_C–O_C(+1)", "binding_eV": {"HSE06": 4.99, "r2SCAN": 4.72, "r2SCAN_in_the_large_cell": 4.71}}, {"reaction": "O_C(0) + O_C(0) → O_C–O_C(0)", "binding_eV": {"HSE06": 4.9, "r2SCAN": 4.64, "r2SCAN_in_the_large_cell": 4.66}}, {"reaction": "O_C(-1) + O_C(0) → O_C–O_C(-1)", "binding_eV": {"HSE06": 4.84, "r2SCAN": 4.6, "r2SCAN_in_the_large_cell": 4.6}}, {"reaction": "O_C(-1) + O_C(-1) → O_C–O_C(-2)", "binding_eV": {"HSE06": 4.04, "r2SCAN": 3.73, "r2SCAN_in_the_large_cell": 3.74}}], "by_fermi_level_in_HSE06": [{"fermi_level": "the valence band's top", "reaction": "O_C(+2) + O_C(+2) + 2 e⁻ → O_C–O_C(+2)", "binding_eV": {"HSE06": 3.83}}, {"fermi_level": "mid-gap", "reaction": "O_C(0) + O_C(0) → O_C–O_C(0)", "binding_eV": {"HSE06": 4.9}}, {"fermi_level": "the conduction band's bottom", "reaction": "O_C(-2) + O_C(-2) → O_C–O_C(-2) + 2 e⁻", "binding_eV": {"HSE06": 3.79}}], "between_neutral_defects_in_HSE06": {"binding_eV": {"HSE06": 4.9}, "with_their_carriers_in_the_crystal": []}}, "stable_charges_in_HSE06": [2, 1, 0, -1, -2], "charge_transition_levels": [{"transition": "(+2/+1)", "above_valence_band_eV": {"HSE06": 1.57, "r2SCAN": 0.99, "r2SCAN_in_the_large_cell": 0.97}, "below_conduction_band_in_HSE06_eV": 3.73}, {"transition": "(+1/0)", "above_valence_band_eV": {"HSE06": 2.16, "r2SCAN": 1.59, "r2SCAN_in_the_large_cell": 1.56}, "below_conduction_band_in_HSE06_eV": 3.15}, {"transition": "(0/-1)", "above_valence_band_eV": {"HSE06": 4.17, "r2SCAN": 3.58, "r2SCAN_in_the_large_cell": 3.57}, "below_conduction_band_in_HSE06_eV": 1.13}, {"transition": "(-1/-2)", "above_valence_band_eV": {"HSE06": 4.92, "r2SCAN": 4.39, "r2SCAN_in_the_large_cell": 4.36}, "below_conduction_band_in_HSE06_eV": 0.39}], "parts_alone": {"O_C": {"stable_charges_in_HSE06": [2, 1, 0, -1, -2], "charge_transition_levels": [{"transition": "(+2/+1)", "above_valence_band_eV": {"HSE06": 0.33, "r2SCAN": -0.09, "r2SCAN_in_the_large_cell": -0.11}, "below_conduction_band_in_HSE06_eV": 4.97}, {"transition": "(+1/0)", "above_valence_band_eV": {"HSE06": 2.07, "r2SCAN": 1.52, "r2SCAN_in_the_large_cell": 1.51}, "below_conduction_band_in_HSE06_eV": 3.23}, {"transition": "(0/-1)", "above_valence_band_eV": {"HSE06": 4.11, "r2SCAN": 3.53, "r2SCAN_in_the_large_cell": 3.51}, "below_conduction_band_in_HSE06_eV": 1.19}, {"transition": "(-1/-2)", "above_valence_band_eV": {"HSE06": 5.18, "r2SCAN": 4.61, "r2SCAN_in_the_large_cell": 4.56}, "below_conduction_band_in_HSE06_eV": 0.12}]}}, "states": [{"method": "HSE06, with r²SCAN's change to the finer mesh in its energy", "charge": 2, "stable_for_fermi_levels_eV": [0.0, 1.57], "net_spin_μB": 0, "structure": "One O lies 0.30 Å from a 4-fold site of C, with 3 C at 1.52 Å. One O lies 0.30 Å from a 4-fold site of C, with 3 C at 1.52 Å. Those two atoms are 2.14 Å apart.", "energy_eV": {"HSE06": -625.374}, "of_which_Kumagai_Oba_correction_eV": 1.204, "nearest_atoms": ["O -0.62 0.62 -0.62", "O 0.62 -0.62 0.62", "C 0.43 1.40 -1.40", "C -1.40 -0.43 -1.40", "C -0.43 -1.40 1.40", "C 1.40 0.43 1.40", "C -1.40 1.40 0.43", "C 1.40 -1.40 -0.43"]}, {"method": "HSE06, with r²SCAN's change to the finer mesh in its energy", "charge": 1, "stable_for_fermi_levels_eV": [1.57, 2.16], "net_spin_μB": 1, "structure": "One O lies 0.32 Å from a 4-fold site of C, with 3 C at 1.50 to 1.53 Å. One O lies 0.36 Å from a 4-fold site of C, with 2 C at 1.40 Å. Those two atoms are 2.11 Å apart. Its largest moments, in μB, are 0.64 on C and 0.11 on O.", "energy_eV": {"HSE06": -623.803}, "of_which_Kumagai_Oba_correction_eV": 0.291, "nearest_atoms": ["O -0.73 0.54 -0.54", "O 0.73 -0.54 0.54", "C 1.37 0.34 1.41", "C 1.37 -1.41 -0.34", "C -1.48 -0.51 -1.30", "C -1.48 1.30 0.51", "C 0.36 1.30 -1.30", "C -0.68 -1.57 1.57"]}, {"method": "HSE06, with r²SCAN's change to the finer mesh in its energy", "charge": 0, "stable_for_fermi_levels_eV": [2.16, 4.17], "net_spin_μB": 0, "structure": "One O lies 0.38 Å from a 4-fold site of C, with 2 C at 1.39 Å. One O lies 0.38 Å from a 4-fold site of C, with 2 C at 1.39 Å. Those two atoms are 2.09 Å apart. Its largest moments, in μB, are 0.65 on C, -0.65 on C, -0.10 on O and 0.10 on O. With opposed moments it may be a broken-symmetry stand-in, in which case the true spin state and the gaps to other spins may differ.", "energy_eV": {"HSE06": -621.644}, "of_which_Kumagai_Oba_correction_eV": 0, "nearest_atoms": ["O -0.83 0.45 -0.46", "O 0.83 -0.45 0.46", "C 1.45 0.43 1.32", "C -1.45 -0.43 -1.32", "C 1.45 -1.32 -0.43", "C -1.45 1.32 0.43", "C -0.62 -1.48 1.48", "C 0.62 1.48 -1.48"], "next_state_found": {"method": "HSE06, with r²SCAN's change to the finer mesh in its energy", "higher_by_eV": {"HSE06": 0.03}, "net_spin_μB": 2, "structure": "One O lies 0.38 Å from a 4-fold site of C, with 2 C at 1.39 Å. One O lies 0.38 Å from a 4-fold site of C, with 2 C at 1.39 Å. Those two atoms are 2.10 Å apart. Its largest moments, in μB, are 0.66 on C, 0.66 on C, 0.11 on O and 0.11 on O."}}, {"method": "HSE06, with r²SCAN's change to the finer mesh in its energy", "charge": -1, "stable_for_fermi_levels_eV": [4.17, 4.92], "net_spin_μB": 1, "structure": "One O lies 0.40 Å from a 4-fold site of C, with 2 C at 1.38 Å. One O lies 0.47 Å from a 4-fold site of C, with 2 C at 1.36 Å. Those two atoms are 2.07 Å apart. Its largest moments, in μB, are 0.62 on C and 0.10 on O.", "energy_eV": {"HSE06": -617.471}, "of_which_Kumagai_Oba_correction_eV": 0.316, "nearest_atoms": ["O 0.40 -0.86 0.41", "O -0.40 0.86 -0.41", "C 0.38 1.44 -1.36", "C -1.36 1.44 0.37", "C -0.50 -1.48 1.25", "C 1.25 -1.48 -0.50", "C 1.42 0.60 1.42"]}, {"method": "HSE06, with r²SCAN's change to the finer mesh in its energy", "charge": -2, "stable_for_fermi_levels_eV": [4.92, 5.3], "net_spin_μB": 0, "structure": "One O lies 0.46 Å from a 4-fold site of C, with 2 C at 1.35 to 1.36 Å. One O lies 0.46 Å from a 4-fold site of C, with 2 C at 1.35 to 1.36 Å. Those two atoms are 2.07 Å apart.", "energy_eV": {"HSE06": -612.554}, "of_which_Kumagai_Oba_correction_eV": 1.22, "nearest_atoms": ["O 0.37 -0.89 0.37", "O -0.37 0.89 -0.37", "C -0.44 -1.47 1.29", "C 0.44 1.47 -1.29", "C 1.29 -1.47 -0.44", "C -1.29 1.47 0.44"]}], "search": {"charges_tried": [-4, -3, -2, -1, 0, 1, 2, 3, 4, 5, 6], "r2SCAN_relaxations_in_the_small_cell": 424, "r2SCAN_relaxations_in_the_main_cell": 27, "HSE06_relaxations": 15}, "host_crystal": {"lattice": "relaxed in r²SCAN", "primitive_cell_Å": ["0.0000 1.7800 -1.7800", "-1.7800 -1.7800 0.0000", "0.0000 1.7800 1.7800"], "atoms_Å": ["C -1.3350 0.4450 -1.3350", "C -0.4450 1.3350 1.3350"], "static_permittivity_in_r2SCAN_xx_yy_zz": [5.8, 5.8, 5.8], "supercells": {"small": {"atoms": 96, "nearest_image_Å": 8.7}, "main": {"atoms": 216, "nearest_image_Å": 10.7, "matrix": [[-3, 0, 3], [-3, 0, -3], [-3, -6, -3]], "k_point": [0.23, -0.23, -0.25]}, "large": {"atoms": 512, "nearest_image_Å": 14.2}}}, "notes_on_the_results": {"notes_with_values_in_HSE06_unless_they_name_another_method": ["O_C–O_C(0) has another spin within 0.1 eV, so its spin is undecided.", "O_C(0) has another spin within 0.1 eV, so its spin is undecided."]}, "run_times": ["search of many r²SCAN relaxations, four at a time, in the small cell, 13 runs (96 atoms): 136 to 663 s each on 16 vCPUs (AMD EPYC, Intel Xeon).", "r²SCAN relaxation, in the main cell, 28 runs: 27 to 141 s each on 8 vCPUs (AMD EPYC, Intel Xeon).", "HSE06 band edges, in the primitive cell (2 atoms): 8 s on 32 vCPUs (AMD EPYC).", "r²SCAN band edges, in the primitive cell, 2 runs (2 atoms): 6 to 27 s each on 32 vCPUs (AMD EPYC).", "HSE06 relaxation, in the main cell, 16 runs: 4 to 15 s each on one H100.", "r²SCAN single point, in the main cell on 2×2×2 k-points, 16 runs: 33 to 103 s each on 16 vCPUs (AMD EPYC).", "r²SCAN single point, in the main cell, 6 runs: 27 to 57 s each on 8 vCPUs (AMD EPYC).", "r²SCAN relaxation, in the large cell: 44 s on 32 vCPUs (AMD EPYC).", "r²SCAN relaxation, in the large cell, 5 runs: 5 to 9 s each on one H100."]}